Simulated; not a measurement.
{"title": "Diffusion of Hf through Cu, by vacancies", "series": ["Guests in Cu, on the host's site", "Hf in elemental metals, on the host's site"], "method": "Plane-wave PAW DFT in our DFT code, in a neutral periodic cell of the ideal crystal, of fixed size, at 0 K, with no zero-point energy or spin–orbit coupling. The learned potential PET-MAD-S 1.6 proposed starting structures, and gives none of the values. r²SCAN relaxed them with quicker settings: a 2×2×2 k-mesh, a smearing of 0.2 eV, coarser grids, larger cores for a host's late metals, and plane waves that fade out around 390 eV. r²SCAN's energies are single points at those structures, on a 6×6×6 mesh (interpolated from a coarser one) with that cutoff at 450 eV and a search for lower electronic and magnetic states, and are extrapolated from a smearing of 0.1 eV to none. PBEsol, RPBE and optB86b-vdW gave single points on the coarse mesh, with spin only where r²SCAN has moments and with those structures stretched to each one's own lattice, and take r²SCAN's correction for the mesh.", "search": "The potential found 3 forms and tried 19 paths between them. r²SCAN then made 4 relaxations, screened the saddles that could matter by single points, and made 3 climbing-image elastic bands, from bent starts. No saddle's vibrations were calculated. The search allows one vacancy, within 4.6 Å of the guest, and at most one host atom on a wrong site, so it leaves out clusters of vacancies. This is diffusion through the perfect lattice, while in a real film grain boundaries are often much faster.", "definitions": "The migration barrier is the highest saddle of the lowest path found on which the guest can travel without end, over the defect's lowest form. The pair has to travel as a whole, so the vacancy must also get round the guest, or leave it and come back. A binding energy is positive where the two attract. The activation energies are the highest saddle over the lone guest on its site, with and without the cost of making the vacancy, and hold at low temperature while few guests are paired. But where a vacancy costs less than the binding energy, most guests on these sites are paired in equilibrium, so the one with equilibrium vacancies counts from the pair, and equals the migration barrier. Clusters aren't allowed for. A guest that prefers another sort of site has to pay that difference too. A removed host atom joins the host. A relaxation volume is by how much the defect would swell a free crystal, and directions are on the conventional cell's three axes.", "known_errors": "Against measurements, the main method's activation energies were 7% off on average (0.23 eV, and at worst 32% too low, for Pt in Pt) for self-diffusion in 9 metals, and 6% off on average (0.22 eV, and at worst 17% too high, for Al in Zr) for 14 solutes in Ni, W, Ti and Zr. Differences between guests in one host were off by 0.28 eV, which is 74% of their mean size, and 10 of the 11 over 0.3 eV had the right sign. That misses our mark for the differences. The barrier wasn't checked apart from the other terms. In tests, a final mesh 1.6 times as dense moved 9 barriers by 0.01 eV on average (0.4% of their size, and 0.03 eV at most), and 21 vacancies' formation energies by 0.03 eV on average (1.4% of their size, and 0.13 eV at most). Cells of twice the size moved 14 barriers by 0.09 eV on average (3.0% of their size, and 0.39 eV at most), and 12 vacancies' formation energies by 0.07 eV on average (2.3% of their size, and 0.29 eV at most). VASP in our DFT code's place moved 7 barriers by 0.01 eV on average (0.3% of their size, and 0.02 eV at most), and 4 vacancies' formation energies by 0.01 eV on average (0.3% of their size, and 0.02 eV at most). The search can miss a lower path or form. Of 53 routes that a test searched again, twice as hard and with other potentials, 4 ended with a saddle or a resting form over 0.1 eV lower, and 2 with one that much higher, by up to 23% of the barrier. Binding energies are less sure in proportion. The denser mesh moved 7 of them by 0.03 eV on average (9% of their size, and 0.06 eV at most), and the larger cells moved 10 by 0.04 eV (10%, and 0.14 eV at most).", "host": {"name": "Cu", "structure": "face-centred cubic", "space_group": "Fm-3m (225)", "r²SCAN lattice constants, Å": [3.576, 3.576, 3.576], "r²SCAN bulk modulus, GPa": 162, "supercell": "108 sites, at least 10.73 Å from their images"}, "values": {"migration barrier, eV": {"r²SCAN": 0.7, "PBEsol": 0.71, "RPBE": 0.57, "optB86b-vdW": 0.63}, "vacancy's formation energy, eV": {"r²SCAN": 1.16, "PBEsol": 1.25, "RPBE": 0.96, "optB86b-vdW": 1.14}, "activation energy with equilibrium vacancies, eV": {"r²SCAN": 1.63, "PBEsol": 1.71, "RPBE": 1.39, "optB86b-vdW": 1.57}, "binding energy of the lowest pair, eV": {"r²SCAN": 0.22, "PBEsol": 0.25, "RPBE": 0.15, "optB86b-vdW": 0.19}, "activation energy at a fixed concentration of vacancies, eV": {"r²SCAN": 0.47, "PBEsol": 0.46, "RPBE": 0.42, "optB86b-vdW": 0.43}, "r²SCAN binding energy of a pair 4.38 Å apart, partly with the quicker settings, eV": 0.06, "the path's highest hop that moves the guest": {"in which": "the guest moves 1.93 Å", "its top over the lowest pair, eV": {"r²SCAN": 0.41, "PBEsol": 0.4, "RPBE": 0.4, "optB86b-vdW": 0.4}}, "directions": "That barrier is for travel in all three dimensions.", "agreement": "r²SCAN, PBEsol, RPBE and optB86b-vdW put the migration barrier from 0.57 to 0.71 eV, a spread of 20% of r²SCAN's value."}, "rates": {"about": "Each is log₁₀ of a rate in s⁻¹, as ν exp(−E/kT) with that functional's energy. ν is 3 THz, the frequency in a sine-shaped well of the limiting hop's r²SCAN height, length and mass. That leaves out the entropy and the number of equivalent hops, which can add two or more decades, and an error of 0.1 eV is 0.75 decades at 400 °C.", "one pair's passages over the highest saddle": {"100 °C": {"r²SCAN": 3.1, "PBEsol": 2.9, "RPBE": 4.8, "optB86b-vdW": 4.0}, "400 °C": {"r²SCAN": 7.3, "PBEsol": 7.2, "RPBE": 8.2, "optB86b-vdW": 7.8}, "800 °C": {"r²SCAN": 9.2, "PBEsol": 9.1, "RPBE": 9.8, "optB86b-vdW": 9.5}}, "one guest atom's, with equilibrium vacancies": {"100 °C": {"r²SCAN": -9.5, "PBEsol": -10.7, "RPBE": -6.2, "optB86b-vdW": -8.8}, "400 °C": {"r²SCAN": 0.3, "PBEsol": -0.4, "RPBE": 2.1, "optB86b-vdW": 0.7}, "800 °C": {"r²SCAN": 4.8, "PBEsol": 4.4, "RPBE": 6.0, "optB86b-vdW": 5.1}}}, "the lowest form, in r²SCAN": {"form": "The guest is on a site of Cu, 0.3 Å from its centre. Empty site: Cu (2.2 Å from the guest).", "guest's nearest atoms' distances, Å": {"Cu": [2.56, 2.56, 2.56, 2.56, 2.62, 2.62, 2.71, 2.71, 2.71, 2.71, 2.79, 3.29, 3.29]}, "guest's Bader charge, e": 1.61, "guest's Bader volume, Å³": 13.3, "guest's moment, μB": 0.0, "relaxation volume, Å³": 5.8, "atoms around the guest (x y z from it, Å)": "Cu -0.23 1.94 1.66; Cu -0.23 -1.94 1.66; Cu 1.66 1.94 -0.23; Cu 1.66 -1.94 -0.23; Cu -2.05 0.00 1.64; Cu 1.64 0.00 -2.05; Cu -2.01 1.81 -0.19; Cu -0.19 1.81 -2.01; Cu -2.01 -1.81 -0.19; Cu -0.19 -1.81 -2.01; Cu -1.97 0.00 -1.98; Cu -0.18 0.00 3.28; Cu 3.28 0.00 -0.18"}, "the highest saddle, in r²SCAN": {"on a hop in which": "an atom of Cu moves 2.42 Å", "that atom's nearest atoms' distances, Å": {"Cu": [2.33, 2.34, 2.34, 2.35, 2.69, 2.76, 2.78, 2.82], "Hf": [3.03]}, "guest's nearest atoms' distances, Å": {"Cu": [2.56, 2.56, 2.57, 2.57, 2.63, 2.64, 2.72, 2.72, 2.73, 2.74, 2.81, 3.03, 3.31, 3.32]}, "guest's Bader charge, e": 1.61, "guest's Bader volume, Å³": 13.0, "guest's moment, μB": 0.0, "relaxation volume, Å³": 7.6, "atoms around the guest (x y z from it, Å)": "Cu 1.69 1.91 -0.20; Cu -0.24 -1.96 1.62; Cu 1.66 -1.95 -0.26; Cu -0.39 1.96 1.62; Cu -2.10 -0.03 1.58; Cu 1.64 -0.01 -2.06; Cu -0.17 1.79 -2.04; Cu -2.00 -1.83 -0.23; Cu -2.04 1.80 -0.26; Cu -0.17 -1.82 -2.05; Cu -1.95 -0.02 -2.02; Cu 1.57 0.95 2.41; Cu 3.30 -0.01 -0.20; Cu -0.34 -0.06 3.30"}, "path": {"about": "Energies here are r²SCAN's with the quicker settings, over form A, which is the lowest with the final ones. These hops can be repeated without end, and each round advances the guest by 1.26 Å along [0 1 -1] on average.", "forms": {"A": {"energy, eV": 0.0, "form": "The guest is on a site of Cu, 0.3 Å from its centre. Empty site: Cu (2.2 Å from the guest)."}, "B": {"energy, eV": 0.17, "form": "The guest is on a site of Cu, 0.03 Å from its centre. Empty site: Cu (4.4 Å from the guest)."}}, "hops": [{"from": "A", "to": "B", "in which": "an atom of Cu moves 2.42 Å", "top, eV": 0.7}, {"from": "B", "to": "A", "in which": "an atom of Cu moves 2.42 Å", "top, eV": 0.7}, {"from": "A", "to": "A", "in which": "the guest moves 1.93 Å", "top, eV": 0.38}]}, "run_times": ["r²SCAN relaxation of the perfect supercell, in our DFT code (108 atoms): 44 s on 16 vCPUs (AMD EPYC).", "r²SCAN single points at the full cutoff, on the fine mesh with a search for lower electronic states, and on the coarse mesh, in our DFT code, 7 runs (107 to 108 atoms): 923 to 1,943 s each on 16 vCPUs (AMD EPYC, Intel Xeon).", "single points in PBEsol, RPBE, optB86b-vdW, in our DFT code, 4 runs (107 to 108 atoms): 155 to 752 s each on 8 vCPUs (AMD EPYC, Intel Xeon).", "relaxations of a reference crystal or molecule in each functional, in our DFT code, 4 runs (1 to 2 atoms): 7 to 24 s each on 8 vCPUs (AMD EPYC).", "a search for forms and paths with the learned potential PET-MAD-S 1.6, which only proposes structures (107 atoms): 339 s on 8 vCPUs (AMD EPYC).", "a stretch of the search for the lowest path, which is many r²SCAN relaxations and elastic bands, in our DFT code (107 atoms): 812 s on 16 vCPUs (Intel Xeon).", "a search for single sites' forms with the learned potential PET-MAD-S 1.6, which only proposes structures, 2 runs (107 to 108 atoms): 76 to 131 s each on 4 vCPUs (AMD EPYC).", "r²SCAN relaxations of one site, in our DFT code, 2 runs (107 to 108 atoms): 48 to 54 s each on 8 vCPUs (AMD EPYC)."]}